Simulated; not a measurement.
{"formula": "Ca3PdSi3", "space_group": "C2/m", "property": "relaxed structure and formation energy", "method": {"name": "r²SCAN", "program": "dft", "known_error": "On alloys and other crystals with few anions or none in our tests, it missed measured formation enthalpies by 0.05 eV per atom and volumes by 1.5% on average. Its competing phases and elements may have used any of our builds. Put on one zero, their energies agreed within 0.13 meV per atom in nine of ten, but about one magnetic run in fifty ended in another state."}, "notes": ["The hull is built from a list of measured and predicted phases of these elements, in the same method. Most of those were relaxed by a learned potential and then loosely by DFT, which in a few left the potential's cell as it was.", "In our tests the cohesive energies of 22 transition metals missed by 0.4 eV per atom on average, and a compound carries its elements' errors in proportion.", "The states at the Fermi level are averaged over about 0.1 eV.", "A label such as Ca1 counts that element's sites, in the structure's order.", "The formation energy is relative to fcc Ca, fcc Pd (ferromagnetic in r²SCAN, unlike the real metal; the moments lower that metal by about 10 meV per Pd atom) and diamond Si."], "values": {"formation_energy_eV_per_atom": -0.695, "energy_above_hull_meV_per_atom": 10, "cohesive_energy_eV_per_atom": 4.17, "band_gap_eV": 0.0, "states_at_fermi_level_per_eV_per_atom": 0.31, "unenhanced_sommerfeld_coefficient_mJ_per_K2_per_mol_of_atoms": 0.74, "density_g_per_cm3": 3.41, "volume_Å3_per_atom": 21.65, "magnetic_order": "none", "dimensions_of_bonding": 3, "is_polar": false, "nearest_neighbours_Å": {"Si–Si": 2.42, "Pd–Si": 2.54, "Ca–Si": 3.03}, "neighbours": {"Ca1": "7 Si at 3.03 to 3.38 Å, 4 Pd (1 at 3.09 and 3 at 3.12 Å) and 4 Ca (1 at 3.57, 2 at 3.70 and 1 at 3.71 Å)", "Ca2": "7 Si (4 at 3.08, 2 at 3.09 and 1 at 3.12 Å) and 6 Ca (1 at 3.55, 1 at 3.59 and 4 at 3.79 Å)", "Ca3": "6 Si at 3.03 to 3.17 Å, 2 Pd at 3.25 Å and 6 Ca at 3.55 to 3.79 Å", "Pd": "4 Si (2 at 2.54, 1 at 2.60 and 1 at 2.65 Å) and 6 Ca (1 at 3.09, 3 at 3.12 and 2 at 3.25 Å)", "Si1": "1 Si at 2.47 Å, 3 Pd (2 at 2.54 and 1 at 2.65 Å) and 6 Ca (3 at 3.03, 2 at 3.23 and 1 at 3.38 Å)", "Si2": "2 Si at 2.42 and 2.43 Å (111° apart) and 7 Ca (4 at 3.08, 2 at 3.09 and 1 at 3.12 Å)", "Si3": "1 Si at 2.43 Å, 1 Pd at 2.60 Å (Si–Si–Pd 116°) and 7 Ca at 3.05 to 3.17 Å"}, "shortest_distances_of_other_pairs_Å": {"Pd–Pd": 3.48}, "lowest_mixture_of_other_formulas": [{"formula": "CaSi", "space_group": "Cmcm", "share_of_atoms": 0.381, "formation_energy_eV_per_atom": -0.609, "structure_is_from": "the Materials Project"}, {"formula": "Ca3Pd2Si2", "space_group": "Pbcm", "share_of_atoms": 0.333, "formation_energy_eV_per_atom": -0.791, "structure_is_from": "Alexandria"}, {"formula": "Ca2PdSi3", "space_group": "P6/mmm", "share_of_atoms": 0.286, "formation_energy_eV_per_atom": -0.733, "structure_is_by_analogy": true}], "energy_above_that_mixture_meV_per_atom": 10}, "structure": {"cell": {"a": 10.578, "b": 4.396, "c": 13.969, "beta": 111.07}, "sites": [["Ca", "4i", 0.0322, 0, 0.3779], ["Ca", "4i", 0.103, 0, 0.9222], ["Ca", "4i", 0.2473, 0, 0.2314], ["Pd", "4i", 0.2487, 0, 0.5961], ["Si", "4i", 0.3749, 0, 0.4633], ["Si", "4i", 0.3985, 0, 0.9235], ["Si", "4i", 0.4534, 0, 0.7689]], "relaxed_in": "r²SCAN", "before_relaxation": {"source": "a guess, made by putting other elements into a known structure and scaling its cell", "space_group": "C2/m", "cell": {"a": 10.433, "b": 4.34, "c": 14.169, "beta": 109.13}, "sites": [["Ca", "4i", 0.0306, 0, 0.3847], ["Ca", "4i", 0.097, 0, 0.9191], ["Ca", "4i", 0.239, 0, 0.2357], ["Pd", "4i", 0.256, 0, 0.6081], ["Si", "4i", 0.3566, 0, 0.4601], ["Si", "4i", 0.3825, 0, 0.9228], ["Si", "4i", 0.4696, 0, 0.7617]]}}, "notes_on_the_results": {"notes": ["DFT reaches this structure both by itself and after a learned potential has taken the relaxation's first steps. No distortion of lower symmetry was looked for, except any that an order of spins or orbitals brings, so the crystal may be unstable against one.", "Another structure of this formula, one from Alexandria in space group Cmcm, lies 33 meV per atom above the crystal.", "No moments survive from a start with parallel spins."]}, "run_times": {"relaxation_and_ground_state": ["The learned potential PET-MAD, first guess at the structure, which DFT may not use (14 atoms): 11 s on 4 vCPUs (AMD EPYC).", "r²SCAN single point, 3 runs (14 atoms): from 15 s (120 k-points, light settings) to 17 s (36 k-points, spin-polarised) on 4 vCPUs, summing to 48 s.", "r²SCAN single point, 2 runs (14 atoms): 10 s (288 k-points) and 10 s (120 k-points, spin-polarised, light settings) on 16 vCPUs (AMD EPYC).", "r²SCAN relaxation, 2 runs (14 atoms, 6 steps): 10 s (54 k-points) and 19 s (144 k-points) on 16 vCPUs (AMD EPYC).", "r²SCAN single point with band energies (14 atoms, 144 k-points, bands at 236 k-points): 15 s on 16 vCPUs (AMD EPYC).", "Together these used 21 vCPU-minutes."]}}